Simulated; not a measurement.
{"formula": "ZnMo2O7", "space_group": "P2_1", "property": "dielectric response", "method": {"name": "r²SCAN perturbation theory, at 0 K", "program": "dft", "known_error": "In our tests against measurements, in r²SCAN, electronic permittivities under 5, in transition metals' compounds, were typically 10% off (4 crystals), and static ones under 20 were 4% off (85, mostly measured at room temperature)."}, "notes": ["The indices and the reflectance, at normal incidence, hold well below the gap and above the vibrations, and the polarisability is by Clausius and Mossotti's relation. A single permittivity is a mean over directions, and the single index and the reflectance follow from the mean electronic permittivity. The principal indices are listed lowest first, and the birefringence is their spread.", "Tensors have x along a and y in the plane of a and b, and a Born tensor is that of the atom at its site's listed position, with a row for each direction of the field. An element's sites are numbered in the structure's order.", "The listed frequencies are harmonic, at Γ and transverse, with each degenerate set given once. Stability away from Γ wasn't calculated.", "The static permittivity is for a cell that keeps its shape, so it leaves out any part from a piezoelectric strain.", "The remaining notes are on the crystal's structure and ground state.", "In a wide-gap oxide of Ti, V, Nb, Ta, Mo or W, the gap in r²SCAN is typically 0 to 15% below the measured edge of absorption, by our tests."], "caution": "The crystal's structure or ground state is in some doubt; see the notes after the results.", "structure": {"cell": {"a": 5.778, "b": 6.859, "c": 8.021, "beta": 109.59}, "sites": [["Zn", "2a", -0.1157, 0, 0.1164], ["Mo", "2a", 0.0175, 0.5234, 0.289], ["Mo", "2a", 0.5367, 0.4662, 0.714], ["O", "2a", 0.02, 0.4342, 0.0816], ["O", "2a", 0.1997, 0.0982, 0.2811], ["O", "2a", 0.1888, 0.8834, 0.6582], ["O", "2a", 0.1098, 0.2589, 0.7372], ["O", "2a", 0.304, 0.491, 0.4921], ["O", "2a", 0.3637, 0.7299, 0.2418], ["O", "2a", 0.4374, 0.5592, 0.8848]], "relaxed_in": "r²SCAN", "starting_structure": "a calculated one from the Materials Project"}, "values": {"static_permittivity": 8.22, "electronic_permittivity": 3.56, "ionic_permittivity": 4.66, "refractive_index": 1.89, "principal_refractive_indices": [1.839, 1.884, 1.938], "birefringence": 0.099, "reflectance_below_the_gap": 0.094, "electronic_polarisability_Å3_per_formula_unit": 16.5, "static_permittivity_tensor": [[7.45, 0, 1.37], [0, 8.86, 0], [1.37, 0, 8.35]], "electronic_permittivity_tensor": [[3.56, 0, 0.06], [0, 3.38, 0], [0.06, 0, 3.74]], "born_charges_e": [{"site": "Zn", "mean": 2.49, "tensor": [[2.79, -0.05, 0.51], [0.24, 2.1, -0.66], [-0.62, 0.21, 2.58]]}, {"site": "Mo1", "mean": 4.79, "tensor": [[3.95, -0.18, -0.1], [0.22, 5.0, -0.38], [0.49, -0.13, 5.42]]}, {"site": "Mo2", "mean": 4.5, "tensor": [[4.94, -0.27, -0.17], [0.2, 3.83, -0.53], [0.66, 0.19, 4.74]]}, {"site": "O1", "mean": -1.86, "tensor": [[-1.1, 0.3, 0.48], [0.27, -1.1, -0.81], [1.04, -0.6, -3.39]]}, {"site": "O2", "mean": -1.62, "tensor": [[-2.69, 0.95, -0.29], [0.75, -1.26, -0.03], [-0.55, 0.06, -0.9]]}, {"site": "O3", "mean": -1.2, "tensor": [[-1.53, 0.76, 0.4], [0.91, -1.34, -0.38], [0.38, -0.38, -0.72]]}, {"site": "O4", "mean": -1.67, "tensor": [[-1.17, -0.75, -0.07], [-0.76, -3.08, -0.5], [-0.07, -0.35, -0.75]]}, {"site": "O5", "mean": -2.35, "tensor": [[-1.69, 0.24, -1.63], [0.32, -0.83, 0.98], [-2.32, 0.51, -4.54]]}, {"site": "O6", "mean": -1.41, "tensor": [[-1.11, -0.9, -0.17], [-0.79, -2.41, -0.27], [-0.1, -0.22, -0.71]]}, {"site": "O7", "mean": -1.67, "tensor": [[-2.38, 0.56, 1.03], [0.2, -0.91, -0.42], [1.08, -0.48, -1.73]]}], "infrared_active_frequencies_cm-1": [41, 52, 70, 71, 80, 86, 98, 103, 108, 121, 126, 143, 159, 160, 172, 182, 188, 194, 202, 207, 219, 234, 240, 257, 257, 269, 277, 277, 291, 304, 306, 340, 343, 348, 370, 396, 398, 422, 424, 432, 433, 481, 481, 743, 779, 814, 821, 837, 872, 874, 890, 914, 923, 953, 958, 999, 1003], "permittivity_that_each_adds": [0.19, 0.08, 0.01, 0.01, 0.57, 0.95, 0.09, 0.13, 0.01, 0.02, 0.04, 0.1, 0.16, 0.27, 0.02, 0.01, 0.05, 0.02, 0.0, 0.01, 0.02, 0.07, 0.03, 0.0, 0.08, 0.05, 0.01, 0.04, 0.01, 0.0, 0.07, 0.0, 0.11, 0.06, 0.05, 0.04, 0.01, 0.0, 0.01, 0.02, 0.03, 0.05, 0.02, 0.01, 0.57, 0.1, 0.19, 0.06, 0.07, 0.03, 0.01, 0.07, 0.01, 0.02, 0.0, 0.0, 0.01], "other_optical_frequencies_cm-1": [], "highest_polar_longitudinal_frequency_cm-1": 1011}, "ground_state": {"method": "r²SCAN", "program": "dft", "energy_above_hull_meV_per_atom": 70, "magnetic_order": "none"}, "notes_on_the_results": {"notes": ["Of the 4.66 that the ions add to the mean permittivity, 0.95 comes from the vibration at 86 cm⁻¹ (kinetic energy 50% Mo, 31% Zn and 19% O), 0.57 from that at 80 cm⁻¹ (41% Mo, 31% O and 29% Zn) and 0.57 from that at 779 cm⁻¹ (84% O and 16% Mo). The lowest vibration that adds 0.1 or more is at 41 cm⁻¹ (52% O and 40% Zn), and adds 0.19. The polar vibrations' mean frequency, weighted by what each adds and taken over inverse squares, is 105 cm⁻¹.", "The lowest optical vibration's kinetic energy is 52% O and 40% Zn, and the highest one's 90% O and 10% Mo.", "The remaining notes are on the crystal's structure and ground state.", "The crystal's relaxation moved far from the starting structure."]}, "run_times": {"this_property": ["r²SCAN DFPT Γ-point phonons, permittivity and Born charges with their ground state (20 atoms, 36 k-points, further k-points of its own for the field's response): 76 s on 16 vCPUs (AMD EPYC)."]}}